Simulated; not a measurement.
{"material": "amorphous SiO₂/largely crystalline HfO₂ with an oxide layer of 50% W and 50% Zr, at 10.9×10¹⁴ cations/cm²", "family": "thinner and thicker dipole layers between amorphous silica and largely crystalline hafnia", "design": {"dopant": "Zr", "codopant": "W", "share": 50, "cations": 12}, "added_cations_1e14_per_cm2": {"W": 5.44, "Zr": 5.44}, "method": "Learned potentials made this structure. NEP89 quenched the two films, and PET-MAD relaxed them, and then, with every mass set to 25 u, melted the middle of the stack at 5000 K, held it at 3200 K for 4.5 ps, cooled it to 1400 K in 9 ps and then to 100 K, and relaxed it. r²SCAN at 500 eV (PAW, Γ point, dipole correction) then relaxed it for up to 12 steps, towards 0.12 eV/Å. Atoms tagged 0 stayed where the potentials put them, and those tagged 2 moved as one body. The undoped stacks' and crystalline oxides' values were calculated beforehand in the DFT code, with the same PAW files. A threshold shift is the vacuum step of a blank, which is the same stack with a layer of HfO₂, less this stack's. The blank's layer has as many cations as this one. What HSE06 adds to the blank is taken from a blank with eight. No cell was tested for whether bonds still join the silica to the hafnia.", "check_against_measurements": "At this dose the method failed its check. With La, Al and Y, mean shifts from the blank were 0.37 V off, where predicting no shift gives 0.29, though the three came out in the measured order. From the stack with no layer, which wasn't the check's zero, they were 0.20 V off. The measured values were interpolated or scaled from other doses, and the other elements and quantities are unchecked at this one. No measured shift was compared for W. No measured shift was compared for Zr.", "limits": "There is no silicon channel, gate metal or fixed charge, and the layer was put at the interface by hand. The potentials have no explicit long-range electrostatics. PET-MAD's energies favour large dipoles more than r²SCAN's do, so it probably exaggerates differences between layers. The slab's free faces can set its gap. The melt's height is fixed by an assumed volume for each oxide, which the added thickness mostly repeats.", "note": "This is one small glass. Its step scatters from glass to glass by 0.6 to 1.2 V, depending on the layer, so only the mean of many is a prediction. A state's shares are as the DFT code divides it among the atoms, and another division would give other shares.", "zero_of_the_shifts": "The blank only adds HfO₂ to HfO₂, which should shift nothing, yet its vacuum step lies 0.41 ± 0.05 V from that of the stack with no layer, for an unknown cause. So the zero of these shifts is unsure by about that much, and those from the blank were mostly more negative than the measured ones. This layer's mean shift is negative from the blank and positive from the stack with no layer, so the calculation doesn't show which way it moves a threshold.", "threshold_shift_of_all_cells_V": {"mean": -0.16, "standard_error": 0.068, "cells": 128, "mean_from_the_stack_with_no_layer": 0.25}, "r2SCAN": {"vacuum_step_hafnia_less_silica_eV": -2.374, "slab_gap_eV": 3.003, "highest_filled_state_shares": {"O": 0.94, "Si": 0.01, "Hf": 0.0, "Zr": 0.05, "W": 0.0}, "lowest_empty_state_shares": {"O": 0.39, "Si": 0.01, "Hf": 0.01, "Zr": 0.02, "W": 0.56}, "threshold_shift_V": 0.497, "largest_force_left_eV_per_angstrom": 0.109, "dopants": {"W": {"effective_coordination_number": 4.36, "oxygen_bond_angstrom": 1.831, "share_of_its_oxygens_on_Si": 0.19, "share_of_its_oxygens_on_Hf": 0.31}, "Zr": {"effective_coordination_number": 5.44, "oxygen_bond_angstrom": 2.073, "share_of_its_oxygens_on_Si": 0.2, "share_of_its_oxygens_on_Hf": 0.5}}, "Si_O_Si_bridges": 42, "oxygens_on_one_Si": 12, "O_O_bonds": 0}, "structure_from_the_learned_potentials": {"cell_angstrom": [10.5, 10.5, 32.0], "elements": "O O O O O O Si O O O O Si O Si O O O O O O Si Si O O O Si O O Si Si O O Si O O O Si Si O O O Si O Si O Si O O O O O Si Si Si O O Si Si O Si O Si O Si O O O Si O O O Si O O O Hf O O O Hf Hf Hf O O O Hf Hf O O O O O O O O O O O Hf O O Hf O Hf O Hf O O Hf Hf O O Hf O O Hf Hf Hf O O O O O Hf Hf Hf O O O O O O Hf O O O Hf Hf O O Hf Hf O O O Zr O O Zr O Zr O O W O O O W O O O O O O O Zr Zr O W O O O O O O O W O O W O Zr O W O O", "tags": "100011010110110101000100011010111101001101001011100110001101101100100010121122221211212212122221111112212112212121122112222121111212211211122212111111111111111111111111111111111111111111", "positions_angstrom": [[0.468, 6.018, 12.826], [0.661, 9.747, 8.309], [6.392, 0.08, 6.045], [7.056, 6.276, 7.934], [9.576, 1.25, 11.807], [6.686, 4.444, 9.91], [3.548, 4.322, 8.556], [9.901, 5.506, 15.184], [1.014, 5.761, 5.686], [3.7, 9.887, 11.433], [7.328, 5.658, 15.096], [2.032, 4.522, 5.985], [4.072, 6.951, 11.804], [7.363, 9.504, 9.931], [0.21, 8.219, 6.191], [8.736, 2.199, 9.603], [8.786, 9.761, 7.034], [3.704, 5.347, 9.777], [6.623, 9.384, 8.459], [3.448, 2.837, 9.204], [7.683, 5.137, 8.865], [7.443, 6.396, 13.602], [4.848, 4.446, 7.587], [6.923, 8.059, 6.109], [3.56, 4.6, 5.334], [10.308, 6.201, 9.656], [5.14, 4.463, 11.92], [0.083, 6.417, 8.098], [2.491, 0.129, 10.705], [8.781, 2.547, 8.059], [1.08, 9.837, 10.779], [2.628, 4.734, 12.112], [4.354, 4.325, 17.836], [5.797, 10.16, 13.33], [0.452, 0.403, 5.931], [0.385, 3.41, 12.442], [10.4, 6.648, 6.488], [6.131, 1.59, 6.612], [0.659, 5.04, 10.384], [8.983, 9.361, 9.804], [1.228, 3.154, 5.536], [1.041, 4.792, 11.945], [7.602, 1.926, 7.171], [0.953, 1.858, 6.498], [0.28, 7.613, 10.236], [5.069, 4.354, 5.98], [8.742, 5.902, 9.847], [6.588, 8.459, 10.872], [7.346, 2.79, 11.801], [2.431, 1.623, 7.107], [10.278, 2.245, 7.552], [0.524, 1.795, 12.37], [8.211, 1.658, 11.024], [3.51, 1.493, 8.299], [5.62, 2.829, 5.66], [5.017, 1.381, 7.765], [0.089, 9.139, 9.751], [6.686, 4.248, 11.533], [8.871, 6.285, 6.001], [3.91, 5.416, 11.401], [1.895, 1.471, 11.511], [7.275, 6.494, 6.343], [7.559, 5.318, 12.401], [10.253, 6.667, 14.103], [2.263, 4.556, 7.597], [8.531, 4.134, 7.927], [7.198, 0.448, 10.674], [10.399, 9.663, 6.864], [6.222, 5.468, 5.588], [3.064, 0.186, 9.108], [1.365, 8.228, 18.394], [7.186, 9.444, 6.924], [0.535, 1.237, 13.909], [4.085, 10.237, 26.654], [4.073, 1.49, 23.032], [7.446, 0.145, 21.014], [9.321, 2.591, 24.653], [7.581, 7.797, 26.609], [7.587, 10.24, 26.657], [5.832, 3.838, 26.237], [0.742, 5.523, 21.09], [7.584, 1.18, 25.132], [7.62, 3.972, 22.868], [4.144, 6.729, 22.939], [4.082, 2.544, 26.604], [2.258, 2.93, 22.586], [4.087, 6.425, 25.131], [9.334, 0.061, 24.843], [6.124, 7.008, 17.554], [4.082, 4.988, 26.662], [5.771, 1.444, 21.107], [2.327, 2.584, 24.651], [0.587, 4.984, 26.666], [9.329, 7.838, 24.651], [5.836, 0.062, 24.839], [7.442, 6.723, 22.993], [5.847, 4.242, 21.033], [5.894, 9.953, 18.285], [2.408, 8.04, 22.544], [7.612, 1.404, 22.867], [0.653, 9.266, 22.779], [5.837, 9.09, 26.229], [5.83, 2.588, 24.648], [2.21, 2.436, 19.219], [7.582, 4.989, 26.666], [9.463, 8.013, 22.574], [3.989, 3.996, 22.673], [0.577, 2.542, 26.607], [9.331, 3.839, 26.241], [5.828, 8.094, 22.58], [5.836, 5.309, 24.847], [10.157, 8.744, 20.584], [7.584, 6.428, 25.136], [4.067, 9.279, 22.873], [0.728, 10.134, 15.95], [2.338, 9.087, 26.229], [0.588, 6.422, 25.134], [4.106, 5.396, 21.07], [3.963, 0.947, 19.121], [2.343, 7.834, 24.644], [7.577, 2.546, 26.609], [4.091, 7.795, 26.602], [9.335, 5.312, 24.854], [4.109, 0.233, 21.438], [4.084, 1.176, 25.129], [9.222, 2.72, 22.436], [5.689, 9.46, 20.99], [6.087, 8.791, 15.755], [2.399, 6.656, 21.033], [0.592, 7.793, 26.601], [7.801, 9.213, 22.453], [2.336, 5.306, 24.844], [9.335, 9.091, 26.234], [2.981, 3.435, 17.752], [9.347, 1.171, 20.807], [0.585, 10.234, 26.66], [9.018, 2.625, 18.904], [5.828, 2.884, 22.555], [0.751, 6.694, 22.972], [2.332, 0.058, 24.84], [0.583, 1.174, 25.134], [2.333, 3.838, 26.237], [2.352, 1.504, 21.159], [5.837, 7.837, 24.644], [4.008, 8.419, 19.099], [5.478, 6.773, 15.764], [8.622, 0.229, 14.94], [10.104, 2.956, 15.539], [6.109, 8.036, 19.159], [0.759, 7.766, 14.771], [0.655, 0.101, 21.222], [0.452, 3.961, 22.42], [4.238, 5.348, 19.088], [2.558, 9.408, 18.68], [1.39, 0.429, 19.091], [8.719, 3.761, 20.602], [7.606, 3.064, 14.837], [10.1, 0.974, 15.577], [4.713, 5.018, 16.44], [6.062, 7.227, 13.624], [7.332, 1.396, 19.06], [5.424, 3.126, 18.287], [0.39, 3.03, 19.112], [8.386, 3.93, 17.452], [2.985, 9.786, 16.922], [5.084, 8.662, 12.136], [7.502, 5.41, 21.308], [7.871, 9.037, 19.705], [8.675, 4.123, 15.671], [9.311, 8.069, 17.586], [3.437, 7.508, 15.618], [0.047, 6.178, 19.282], [2.377, 4.048, 20.68], [2.463, 9.459, 20.866], [5.77, 6.832, 20.948], [9.574, 1.298, 17.302], [2.204, 8.796, 15.403], [0.498, 1.45, 22.922], [7.836, 6.518, 19.426], [9.348, 7.582, 19.215], [5.671, 1.263, 16.432], [6.534, 10.436, 15.039], [9.373, 6.35, 21.463], [5.652, 1.234, 18.22], [2.812, 9.609, 14.054], [8.814, 7.29, 13.638]]}, "structure_after_r2SCAN": {"cell_angstrom": [10.5, 10.5, 32.0], "elements": "O O O O O O Si O O O O Si O Si O O O O O O Si Si O O O Si O O Si Si O O Si O O O Si Si O O O Si O Si O Si O O O O O Si Si Si O O Si Si O Si O Si O Si O O O Si O O O Si O O O Hf O O O Hf Hf Hf O O O Hf Hf O O O O O O O O O O O Hf O O Hf O Hf O Hf O O Hf Hf O O Hf O O Hf Hf Hf O O O O O Hf Hf Hf O O O O O O Hf O O O Hf Hf O O Hf Hf O O O Zr O O Zr O Zr O O W O O O W O O O O O O O Zr Zr O W O O O O O O O W O O W O Zr O W O O", "tags": "100011010110110101000100011010111101001101001011100110001101101100100010121122221211212212122221111112212112212121122112222121111212211211122212111111111111111111111111111111111111111111", "positions_angstrom": [[0.473, 5.905, 12.75], [0.661, 9.747, 8.309], [6.392, 0.08, 6.045], [7.056, 6.276, 7.934], [9.576, 1.169, 11.794], [6.686, 4.405, 9.885], [3.548, 4.322, 8.556], [9.917, 5.188, 15.073], [1.014, 5.761, 5.686], [3.702, 9.832, 11.42], [7.377, 5.425, 15.014], [2.032, 4.522, 5.985], [4.083, 6.843, 11.89], [7.351, 9.445, 9.936], [0.21, 8.219, 6.191], [8.753, 2.173, 9.601], [8.786, 9.761, 7.034], [3.718, 5.346, 9.781], [6.623, 9.384, 8.459], [3.448, 2.837, 9.204], [7.683, 5.137, 8.865], [7.5, 6.271, 13.58], [4.848, 4.446, 7.587], [6.923, 8.059, 6.109], [3.56, 4.6, 5.334], [10.316, 6.167, 9.648], [5.15, 4.372, 11.904], [0.083, 6.417, 8.098], [2.499, 0.079, 10.675], [8.781, 2.547, 8.059], [1.085, 9.793, 10.776], [2.632, 4.61, 12.067], [4.666, 4.04, 17.88], [5.831, 10.047, 13.376], [0.452, 0.403, 5.931], [0.383, 3.308, 12.402], [10.4, 6.648, 6.488], [6.131, 1.59, 6.612], [0.659, 4.961, 10.324], [8.975, 9.271, 9.81], [1.228, 3.154, 5.536], [1.047, 4.678, 11.876], [7.602, 1.926, 7.171], [0.953, 1.858, 6.498], [0.311, 7.568, 10.244], [5.069, 4.354, 5.98], [8.745, 5.888, 9.855], [6.546, 8.424, 10.892], [7.356, 2.727, 11.791], [2.431, 1.623, 7.107], [10.278, 2.245, 7.552], [0.544, 1.702, 12.301], [8.222, 1.602, 11.002], [3.51, 1.493, 8.299], [5.62, 2.829, 5.66], [5.017, 1.381, 7.765], [0.092, 9.091, 9.74], [6.692, 4.174, 11.497], [8.871, 6.285, 6.001], [3.918, 5.33, 11.404], [1.917, 1.436, 11.444], [7.275, 6.494, 6.343], [7.588, 5.239, 12.349], [10.294, 6.421, 14.099], [2.263, 4.556, 7.597], [8.531, 4.134, 7.927], [7.211, 0.395, 10.668], [10.399, 9.663, 6.864], [6.222, 5.468, 5.588], [3.064, 0.186, 9.108], [1.686, 7.87, 18.38], [7.186, 9.444, 6.924], [0.66, 1.022, 13.796], [4.428, 9.875, 26.631], [4.449, 1.11, 22.997], [7.789, -0.216, 20.936], [9.665, 2.228, 24.629], [7.924, 7.435, 26.585], [7.93, 9.878, 26.634], [6.176, 3.476, 26.213], [1.075, 5.14, 21.048], [7.927, 0.817, 25.108], [7.966, 3.604, 22.852], [4.484, 6.363, 22.922], [4.426, 2.182, 26.58], [2.598, 2.569, 22.577], [4.431, 6.062, 25.107], [9.678, -0.302, 24.82], [6.51, 6.764, 17.472], [4.425, 4.625, 26.639], [6.09, 1.099, 20.975], [2.671, 2.222, 24.628], [0.931, 4.622, 26.643], [9.672, 7.476, 24.628], [6.18, -0.301, 24.816], [7.788, 6.363, 22.978], [6.177, 3.894, 21.046], [6.27, 9.7, 18.41], [2.73, 7.68, 22.517], [7.899, 1.045, 22.825], [0.988, 8.899, 22.774], [6.18, 8.727, 26.206], [6.173, 2.225, 24.625], [2.512, 2.104, 19.24], [7.926, 4.627, 26.643], [9.798, 7.649, 22.55], [4.333, 3.621, 22.688], [0.921, 2.18, 26.584], [9.674, 3.477, 26.218], [6.178, 7.744, 22.56], [6.179, 4.946, 24.823], [10.491, 8.373, 20.572], [7.927, 6.065, 25.113], [4.39, 8.909, 22.852], [0.916, 9.845, 15.762], [2.681, 8.724, 26.206], [0.931, 6.059, 25.111], [4.445, 5.046, 21.103], [4.237, 0.616, 19.133], [2.687, 7.471, 24.621], [7.92, 2.184, 26.586], [4.434, 7.433, 26.579], [9.679, 4.95, 24.831], [4.433, -0.145, 21.404], [4.427, 0.813, 25.106], [9.555, 2.35, 22.404], [6.027, 9.106, 21.004], [5.986, 8.637, 15.824], [2.72, 6.291, 21.021], [0.936, 7.43, 26.578], [8.15, 8.853, 22.405], [2.679, 4.944, 24.821], [9.678, 8.728, 26.211], [3.297, 3.14, 17.813], [9.684, 0.781, 20.853], [0.929, 9.871, 26.636], [9.335, 2.395, 18.801], [6.177, 2.498, 22.518], [1.085, 6.32, 22.953], [2.676, -0.304, 24.817], [0.926, 0.812, 25.11], [2.677, 3.476, 26.213], [2.672, 1.144, 21.168], [6.18, 7.474, 24.621], [4.339, 8.154, 18.999], [5.592, 6.564, 15.781], [8.729, -0.042, 15.016], [9.93, 2.652, 15.219], [6.42, 7.694, 19.125], [0.867, 7.41, 14.841], [0.978, -0.257, 21.219], [0.781, 3.582, 22.378], [4.581, 5.085, 19.117], [2.844, 9.095, 18.625], [1.67, 0.081, 19.105], [9.035, 3.409, 20.584], [7.37, 2.807, 15.018], [10.27, 0.711, 15.449], [4.99, 4.755, 16.489], [6.137, 7.12, 13.68], [7.742, 1.134, 19.033], [5.754, 2.864, 18.37], [0.704, 2.735, 19.221], [8.635, 3.69, 17.411], [3.146, 9.506, 16.855], [5.035, 8.588, 12.175], [7.839, 5.052, 21.288], [8.207, 8.66, 19.68], [8.604, 3.861, 15.598], [9.646, 7.699, 17.582], [3.49, 7.117, 15.796], [0.382, 5.8, 19.251], [2.753, 3.688, 20.692], [2.792, 9.096, 20.841], [6.112, 6.493, 20.936], [10.016, 1.166, 17.205], [2.338, 8.425, 15.391], [0.842, 1.088, 22.928], [8.163, 6.148, 19.407], [9.679, 7.206, 19.205], [5.813, 0.975, 16.564], [6.597, 10.222, 15.073], [9.715, 5.989, 21.437], [5.958, 0.968, 18.337], [3.064, 9.022, 13.973], [8.88, 7.142, 13.695]]}, "run_times": ["melt and quench of 2 cells with the learned potential PET-MAD, 64 runs (186 atoms): 4,592 to 6,851 s each on 4 vCPUs (AMD EPYC).", "r²SCAN relaxation, 128 runs (186 atoms): 148 to 1,033 s each on 16 vCPUs (AMD EPYC, Intel Xeon).", "HSE06 single point, 4 runs (186 atoms): 611 to 1,264 s each on 16 vCPUs (AMD EPYC, Intel Xeon)."]}